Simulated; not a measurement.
{"formula": "MgCd(NO2)4·2H2O", "space_group": "C2/c", "property": "electric field gradients and quadrupole couplings", "method": {"name": "r²SCAN", "program": "dft", "known_error": "In our tests on 74 crystals, 83 quadrupole couplings of various elements lay typically 10% from the measured ones, and within 25% four times in five, though small ones can be far off."}, "notes": ["The gradients are for atoms at rest. Vzz is the tensor's principal value of largest size. A coupling is the size of eQVzz/h, for the isotope's tabulated quadrupole moment Q (Stone, IAEA, INDC(NDS)-0833, 2021). A site's number counts its element's sites in the structure's order.", "Our tests had no ²H, and no ¹⁴N in a molecule. Where water or a CH₃, NH₃ or NH₄ group turns, a measured coupling is an average, and can be far smaller.", "The remaining notes are on the crystal's structure and ground state.", "The gap in r²SCAN is typically 20 to 30% too narrow, by our tests."], "caution": "Some of these results are doubtful; see the notes after them.", "values": {"sites": {"Mg": {"Vzz_1e21_V_per_m2": -1.71, "asymmetry": 0.14, "isotope": "25Mg", "quadrupole_coupling_size_MHz": 8.21, "highest_NQR_line_MHz": 2.45}, "Cd": {"Vzz_1e21_V_per_m2": -6.12, "asymmetry": 0.08}, "N1": {"Vzz_1e21_V_per_m2": -12.6, "asymmetry": 0.33, "Vzz_axis": "at 55° to its shortest bond (to O)", "isotope": "14N", "quadrupole_coupling_size_MHz": 6.23, "highest_NQR_line_MHz": 5.19}, "N2": {"Vzz_1e21_V_per_m2": -12.4, "asymmetry": 0.33, "Vzz_axis": "at 55° to its shortest bond (to O)", "isotope": "14N", "quadrupole_coupling_size_MHz": 6.15, "highest_NQR_line_MHz": 5.12}, "H1": {"Vzz_1e21_V_per_m2": 3.5, "asymmetry": 0.15, "isotope": "2H", "quadrupole_coupling_size_MHz": 0.242, "highest_NQR_line_MHz": 0.19}, "H2": {"Vzz_1e21_V_per_m2": 3.67, "asymmetry": 0.13, "isotope": "2H", "quadrupole_coupling_size_MHz": 0.254, "highest_NQR_line_MHz": 0.199}, "O1": {"Vzz_1e21_V_per_m2": -16.6, "asymmetry": 0.67, "isotope": "17O", "quadrupole_coupling_size_MHz": 10.3, "highest_NQR_line_MHz": 2.88}, "O2": {"Vzz_1e21_V_per_m2": -15.3, "asymmetry": 0.95, "isotope": "17O", "quadrupole_coupling_size_MHz": 9.46, "highest_NQR_line_MHz": 2.52}, "O3": {"Vzz_1e21_V_per_m2": -16.5, "asymmetry": 0.73, "isotope": "17O", "quadrupole_coupling_size_MHz": 10.2, "highest_NQR_line_MHz": 2.83}, "O4": {"Vzz_1e21_V_per_m2": -15.9, "asymmetry": 0.89, "isotope": "17O", "quadrupole_coupling_size_MHz": 9.82, "highest_NQR_line_MHz": 2.64}, "O5": {"Vzz_1e21_V_per_m2": -14.6, "asymmetry": 0.71, "isotope": "17O", "quadrupole_coupling_size_MHz": 9.02, "highest_NQR_line_MHz": 2.5}}}, "structure": {"cell": {"a": 11.405, "b": 6.893, "c": 12.002, "beta": 91.63}, "sites": [["Mg", "4c", 0.25, 0.25, 0], ["Cd", "4e", 0, 0.0125, 0.25], ["N", "8f", 0.0093, 0.2825, 0.9205], ["N", "8f", 0.1781, 0.3133, 0.2283], ["H", "8f", 0.1813, 0.4014, 0.4323], ["H", "8f", 0.1801, 0.3962, 0.5609], ["O", "8f", 0.078, 0.2431, 0.6398], ["O", "8f", 0.0976, 0.1777, 0.9013], ["O", "8f", 0.1224, 0.2727, 0.3131], ["O", "8f", 0.1538, 0.2032, 0.1467], ["O", "8f", 0.2153, 0.4637, 0.4989]], "relaxed_in": "r²SCAN", "starting_structure": "a measured one from the Crystallography Open Database"}, "ground_state": {"method": "r²SCAN", "program": "dft", "energy_above_hull_meV_per_atom": 99, "magnetic_order": "none"}, "notes_on_the_results": {"notes": ["By Löwdin's projections, N1's p orbital along the axis of Vzz holds 1.38 electrons, and the two across it 0.90 each on average; N2's p orbital along the axis of Vzz holds 1.38 electrons, and the two across it 0.90 each on average. These counts move charge from anions to cations, so they compare only between sites with like neighbours, and to about 0.03 electron. In our tests such counts followed large changes of a gradient, but not always those of about 10%.", "Where the asymmetry is near 1, Vzz's sign and axis say little."]}, "run_times": {"this_property": ["r²SCAN single point with electric field gradients (40 atoms, 96 k-points): 19 s on 16 vCPUs (AMD EPYC).", "r²SCAN single point (40 atoms, 96 k-points): 22 s on 16 vCPUs (AMD EPYC).", "Together these used 11 vCPU-minutes."]}}